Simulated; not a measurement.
{"reaction": "Ru(hfac)2 + H2O → Ru(OH)(hfac) + Hhfac", "what": "Exchange of hfac in bis(hexafluoroacetylacetonato)ruthenium with H2O, in the gas", "ligands": {"hfac": "hexafluoroacetylacetonato", "OH": "hydroxo"}, "about": "Each species is calculated as one uncharged molecule in vacuum, in its lowest form found, whatever its form in a real solid, liquid or vapour. Molecules are chosen to fill series, and some have never been made.", "series": ["Exchange of hfac in M(hfac)2 with H2O, in the gas", "Exchange of X in RuX2 with H2O, in the gas"], "method": {"program": "The DFT code, in Gaussian basis sets, with all electrons and scalar relativity (X2C).", "structures": "Shapes, conformers and spins were searched with the learned potential OrbMol-v2. The lowest few of each spin were then relaxed in PBE0-D3(BJ), which also gave the harmonic vibrations. That used x2c-TZVPPall on C and H, and the energies' basis on other atoms.", "energies": "Single points on those structures, each with a search for lower electronic states, in x2c-TZVPPall (quadruple zeta from K on) with added diffuse functions, and with no counterpoise correction. Open shells are unrestricted, and so is a singlet where that lowers it. Each species has the spin that is lowest in ωB97M-V, which is the main method. ωB97M(2) is a double hybrid. Its second-order term can fail badly for a partly filled d shell, above all in the first row.", "thermal_terms": "An ideal gas at 1 bar, of rigid rotors with PBE0-D3(BJ)'s unscaled harmonic vibrations. The entropy of modes under about 100 cm⁻¹ is damped by Grimme's formula. Only one conformer counts, so entropies and free energies of floppy molecules are rough. All the methods share these terms, and the spin–orbit shift.", "charges_and_bond_orders": "Intrinsic charges and spin populations come from the DFT code's own form of intrinsic atomic orbitals, and bond orders are Wiberg–Mayer indices in similar orbitals.", "spin_orbit_coupling": "Its shift is that of self-consistent two-component PBE0, in a triple-zeta basis with spin–orbit core potentials on heavy atoms. A light degenerate radical has its first-order lowering instead, and a free F, Cl or Br atom has its hydride's shift plus that lowering (an atom's from the DFT code's built-in PBE atom)."}, "check_against_measurements": "This reaction counts as unchecked, as the check had too few cases like it. On 30 measured exchange enthalpies (nearly all the mean, per ligand, of replacing all of a centre's halides, methyls or hydrides with HF or water), ωB97M-V is off by a mean of 5 kJ/mol (11%), and passes the marks that were set beforehand.", "check_of_the_search": "Of 139 random reactions that were searched again, with 2.5 times the effort and other random starts, 0 of 263 species and 2 of 32 saddles came out over 4 kJ/mol lower. The largest fall in a barrier was 41 kJ/mol (13%). The reaction enthalpies moved by a mean of 0.1 kJ/mol (0.04%). That leaves out 1 whose repeat hadn't ended.", "doubts": ["Some of these results are doubtful; see the notes after them."], "products_less_reactants": {"enthalpy_at_298_K_kJ_per_mol": {"ωB97M-V": 163.3, "PBE0-D3(BJ)": 167.6, "r²SCAN-D4": 175.1, "ωB97M(2)": 176.4}, "agreement": "The 4 values agree on its sign. They span 13 kJ/mol, or 8% of ωB97M-V's.", "its_parts_kJ_per_mol": {"ωB97M-V electronic energy": 164.1, "spin–orbit shift": -0.4, "PBE0-D3(BJ) zero-point energy": 4.0, "heating to 298 K": -4.5}, "PBE0-D3(BJ)_entropy_at_298_K_J_per_mol_K": 75, "ωB97M-V_Gibbs_energy_at_1_bar_kJ_per_mol": {"298 K": 141, "500 K": 124, "700 K": 107}, "D3(BJ)_dispersion's_part_of_PBE0's_value_kJ_per_mol": 9.6}, "barrier": {"path": "One step, in the reactant's spin, in which one molecule of the co-reactant binds to the centre, and passes a hydrogen to the leaving ligand's donor atom. No other mechanism was searched, and one may be faster. Any complex of the two reactants isn't calculated here. Where a Lewis acid meets a base such as NH3 or H2O, the barrier from their complex can be higher by 100 kJ/mol or more.", "search": "It's the lowest found in 80 tries with the learned potential OrbMol-v2, refined in PBE0-D3(BJ). Only the potential's own saddle, which lies close by, was followed downhill to both sides.", "check_against_measurements": "This kind of step is unchecked, as the check had no such case. A check on 9 measured activation energies (of β-hydride elimination from alkyls of B, Al and Ga, and of the decay of SiH4, Si2H6 and GeH4) missed its marks, as only 5 gave a saddle in PBE0. With ωB97M-V added for such saddles, 9 of the same cases give one, and ωB97M-V is off by a mean of 10 kJ/mol (6.3%), and most on Si2H6, whose saddle lies under its products. Its changes between like molecules are 83% off, and too few are clear for a verdict.", "notes": ["In enthalpy the saddle lies below the separate products, so parting those takes more than this barrier."], "from_the_separate_reactants_to_the_saddle_without_tunnelling": {"enthalpy_at_298_K_kJ_per_mol": {"ωB97M-V": 141.5, "PBE0-D3(BJ)": 121.8, "r²SCAN-D4": 101.0, "ωB97M(2)": 131.0}, "agreement": "The 4 values agree on its sign. They span 41 kJ/mol, or 29% of ωB97M-V's.", "its_parts_kJ_per_mol": {"ωB97M-V electronic energy": 149.9, "spin–orbit shift": 0.2, "PBE0-D3(BJ) zero-point energy": -2.3, "heating to 298 K": -6.3}, "PBE0-D3(BJ)_entropy_at_298_K_J_per_mol_K": -152, "ωB97M-V_Gibbs_energy_at_1_bar_kJ_per_mol": {"298 K": 187, "500 K": 218, "700 K": 248}, "D3(BJ)_dispersion's_part_of_PBE0's_value_kJ_per_mol": -10.8}, "saddle_in_PBE0-D3(BJ)": {"imaginary_wavenumber_cm⁻¹": 895, "breaking": [{"bond": "O–H", "length_Å": 1.383, "order": 0.3}, {"bond": "Ru–O", "length_Å": 2.093, "order": 0.33}], "forming": [{"bond": "O–H", "length_Å": 1.099, "order": 0.51}, {"bond": "Ru–O", "length_Å": 2.003, "order": 0.57}], "moving_hydrogen's_intrinsic_charge_e": 0.39, "centre's_intrinsic_charge_e": 1.16, "atoms_Å": "Ru 0.000 0.000 0.000; F -3.124 2.270 -2.592; C -2.150 1.766 -3.366; F -1.386 2.791 -3.751; F -2.718 1.245 -4.451; C -1.357 0.744 -2.598; O -0.835 1.239 -1.465; C -1.145 -0.518 -3.069; C -0.491 -1.554 -2.391; C -0.333 -2.913 -3.039; F -0.807 -2.928 -4.288; F 0.953 -3.270 -3.087; F -0.983 -3.851 -2.345; O -0.022 -1.520 -1.183; H -1.543 -0.748 -4.046; F 2.052 3.800 1.724; C 2.846 2.739 1.612; F 3.610 2.899 0.533; F 3.643 2.704 2.679; C 2.004 1.463 1.472; O 1.251 1.498 0.460; C 2.155 0.453 2.411; C 1.458 -0.751 2.366; C 1.732 -1.814 3.438; F 2.177 -2.931 2.870; F 0.609 -2.098 4.095; F 2.639 -1.411 4.326; O 0.589 -1.120 1.534; H 2.860 0.603 3.212; O -1.449 1.165 0.744; H -1.482 1.464 -0.606; H -2.164 0.709 1.194"}}, "repeat_with_ωB97M-V's_structures": {"barrier": {"enthalpy_at_298_K_kJ_per_mol": {"ωB97M-V": 140.2, "PBE0-D3(BJ)": 119.3, "r²SCAN-D4": 96.5, "ωB97M(2)": 128.0}, "change_from_the_first_kJ_per_mol": {"ωB97M-V electronic energy": 0.7, "zero-point energy": -2.2}}}, "rates": {"method": "Transition-state theory for this one path, with no tunnelling or recrossing, for a free precursor molecule in 100 Pa of the co-reactant. It's capped where the step or its reverse would outrun the collisions of hard spheres 5 Å across. Where the two bind by over about 90 kJ/mol, most of the precursor can be held as their complex, and reacts more slowly than this. It's the forward rate alone, in the high-pressure limit, so a small molecule at a reactor's pressure can be far slower, and a surface far faster. The rates aren't checked against measurements, and an error of 10 kJ/mol changes one 8-fold at 300 °C. The methods share their entropies, whose error can be tenfold too, and isn't in the spread.", "200 °C": {"log10_of_the_rate_per_s": {"ωB97M-V": -13.6, "PBE0-D3(BJ)": -11.4, "r²SCAN-D4": -9.1, "ωB97M(2)": -12.4}, "spread_across_methods_in_powers_of_ten": 4.5, "in_ωB97M-V": {"set_by": "the saddle", "ΔH_kJ_per_mol": 142, "log10_of_the_prefactor_of_exp(−ΔH/RT)_per_s": 2.1}}, "300 °C": {"log10_of_the_rate_per_s": {"ωB97M-V": -10.8, "PBE0-D3(BJ)": -9.0, "r²SCAN-D4": -7.1, "ωB97M(2)": -9.8}, "spread_across_methods_in_powers_of_ten": 3.7, "in_ωB97M-V": {"set_by": "the saddle", "ΔH_kJ_per_mol": 142, "log10_of_the_prefactor_of_exp(−ΔH/RT)_per_s": 2.2}}, "400 °C": {"log10_of_the_rate_per_s": {"ωB97M-V": -8.8, "PBE0-D3(BJ)": -7.2, "r²SCAN-D4": -5.6, "ωB97M(2)": -8.0}, "spread_across_methods_in_powers_of_ten": 3.1, "in_ωB97M-V": {"set_by": "the saddle", "ΔH_kJ_per_mol": 143, "log10_of_the_prefactor_of_exp(−ΔH/RT)_per_s": 2.3}}}, "species": [{"species": "Ru(hfac)2", "name": "bis(hexafluoroacetylacetonato)ruthenium", "formula": "C10H2F12O4Ru", "spin": "triplet", "⟨S²⟩_in_ωB97M-V": 2.009, "spins_tried": ["singlet", "triplet", "quintet"], "electronic_energies_of_other_low_spins_over_this_one_kJ_per_mol": {"singlet": {"ωB97M-V": 49.0, "PBE0-D3(BJ)": 57.4, "r²SCAN-D4": 56.2, "ωB97M(2)": 40.5}}, "starts_relaxed": {"by the learned potential": 102, "by DFT, until clearly higher": 10}, "in_PBE0-D3(BJ)": {"bonds_to_the_centre": [{"ligand": "hfac", "count": 2, "binds": "by 2 of its 2 possible donor atoms", "distances_Å": {"Ru–O": [1.999, 1.999]}, "sum_of_those_bonds'_orders": 0.89, "ligand's_intrinsic_charge_e": -0.53}], "angles_degrees": {"O–Ru–O": [88, 92, 180]}, "centre's_charge_e": {"intrinsic": 1.05, "Bader": 1.33}, "centre's_intrinsic_spin_population": 1.97, "dipole_moment_D": 0.01, "highest_filled_level_eV": -6.95, "orbital_gap_eV": 3.36, "zero_point_energy_kJ_per_mol": 356.6, "entropy_at_298_K_J_per_mol_K": 708, "strongest_harmonic_infrared_bands_[cm⁻¹,km/mol]": [[1208, 980], [1240, 960], [1284, 907], [1507, 354], [1637, 340]], "atoms_Å": "Ru 0.000 0.000 0.000; F -2.680 2.737 -2.649; C -1.910 1.886 -3.323; F -0.859 2.555 -3.793; F -2.609 1.432 -4.363; C -1.442 0.755 -2.399; O -0.775 1.178 -1.416; C -1.779 -0.557 -2.712; C -1.401 -1.644 -1.934; C -1.825 -3.053 -2.365; F -2.531 -3.045 -3.495; F -0.751 -3.816 -2.555; F -2.573 -3.615 -1.416; O -0.725 -1.648 -0.869; H -2.361 -0.739 -3.600; F 0.746 3.811 2.567; C 1.823 3.054 2.365; F 2.561 3.622 1.413; F 2.537 3.045 3.490; C 1.401 1.644 1.933; O 0.726 1.647 0.868; C 1.780 0.557 2.711; C 1.443 -0.755 2.398; C 1.909 -1.886 3.323; F 2.665 -2.747 2.646; F 0.857 -2.543 3.806; F 2.623 -1.434 4.354; O 0.775 -1.178 1.416; H 2.363 0.739 3.599"}}, {"species": "H2O", "name": "water", "formula": "H2O", "smiles": "O", "spin": "singlet"}, {"species": "Ru(OH)(hfac)", "name": "(hexafluoroacetylacetonato)(hydroxo)ruthenium", "formula": "C5H2F6O3Ru", "spin": "triplet", "⟨S²⟩_in_ωB97M-V": 2.009, "spins_tried": ["singlet", "triplet", "quintet"], "electronic_energies_of_other_low_spins_over_this_one_kJ_per_mol": {"quintet": {"ωB97M-V": 16.2, "PBE0-D3(BJ)": 7.8, "r²SCAN-D4": 10.6, "ωB97M(2)": 20.5}, "broken-symmetry singlet (a mixture of spins, with ⟨S²⟩ = 0.51 in ωB97M-V)": {"ωB97M-V": 25.3, "PBE0-D3(BJ)": 21.4, "r²SCAN-D4": 15.1, "ωB97M(2)": 13.8}}, "starts_relaxed": {"by the learned potential": 102, "by DFT, until clearly higher": 10}, "in_PBE0-D3(BJ)": {"bonds_to_the_centre": [{"ligand": "OH", "count": 1, "distances_Å": {"Ru–O": 1.88}, "bond_order": 0.89, "relaxed_force_constant_N_per_m": 355, "ligand's_intrinsic_charge_e": -0.44}, {"ligand": "hfac", "count": 1, "binds": "by 2 of its 2 possible donor atoms", "distances_Å": {"Ru–O": [1.972, 2.029]}, "sum_of_those_bonds'_orders": 0.94, "ligand's_intrinsic_charge_e": -0.55}], "angles_degrees": {"O–Ru–O": [93, 95, 172]}, "centre's_charge_e": {"intrinsic": 0.99, "Bader": 1.22}, "centre's_intrinsic_spin_population": 1.85, "dipole_moment_D": 0.19, "highest_filled_level_eV": -6.47, "orbital_gap_eV": 3.38, "zero_point_energy_kJ_per_mol": 212.3, "entropy_at_298_K_J_per_mol_K": 525, "strongest_harmonic_infrared_bands_[cm⁻¹,km/mol]": [[657, 178], [1200, 506], [1227, 201], [1240, 426], [1283, 442]], "atoms_Å": "Ru 0.000 0.000 0.000; O 0.877 0.330 1.630; H 1.743 0.744 1.633; F -1.486 -0.430 -5.067; C -1.861 -0.681 -3.813; F -3.014 -0.049 -3.595; F -2.081 -1.991 -3.705; C -0.814 -0.237 -2.786; O -1.162 -0.468 -1.596; C 0.363 0.351 -3.236; C 1.376 0.790 -2.392; C 2.632 1.424 -2.999; F 3.712 0.722 -2.657; F 2.786 2.667 -2.544; F 2.580 1.476 -4.329; O 1.432 0.748 -1.131; H 0.499 0.474 -4.297"}}, {"species": "Hhfac", "name": "hexafluoroacetylacetone (enol)", "formula": "C5H2F6O2", "smiles": "O=C(/C=C(\\O)C(F)(F)F)C(F)(F)F", "spin": "singlet"}], "notes_on_the_results": {"doubts": ["In ωB97M-V the quintet of Ru(OH)(hfac) is only 16 kJ/mol higher, which is too little to be sure of its spin."]}, "run_times": ["search over shapes, conformers and spins, with the learned potential OrbMol-v2, 4 runs (3 to 29 atoms): 13 to 554 s each on 4 vCPUs (AMD EPYC, Intel Xeon).", "PBE0-D3(BJ) relaxations and vibrations, in the DFT code (29 atoms): 14,622 s on 16 vCPUs (AMD EPYC).", "single points in four functionals, with PBE0's charges and bond orders, in the DFT code, 5 runs (29 to 32 atoms): 995 to 2,665 s each on 16 vCPUs (AMD EPYC, Intel Xeon).", "PBE0-D3(BJ) relaxations and vibrations, in the DFT code (3 atoms): 7 s on 4 vCPUs (AMD EPYC).", "single points in four functionals, with PBE0's charges and bond orders, in the DFT code, 2 runs (3 atoms): 9 to 13 s each on 4 vCPUs (AMD EPYC).", "PBE0-D3(BJ) relaxations and vibrations, in the DFT code, 2 runs (15 to 17 atoms): 81 to 11,455 s each on 8 vCPUs (AMD EPYC).", "single points in four functionals, with PBE0's charges and bond orders, in the DFT code, 4 runs (15 to 17 atoms): 58 to 1,117 s each on 8 vCPUs (AMD EPYC).", "PBE0 single points without and with spin–orbit coupling, in the DFT code, 2 runs (29 to 32 atoms): 412 to 927 s each on 16 vCPUs (AMD EPYC, Intel Xeon).", "PBE0 single points without and with spin–orbit coupling, in the DFT code (3 atoms): 3 s on 4 vCPUs (AMD EPYC).", "PBE0 single points without and with spin–orbit coupling, in the DFT code, 2 runs (15 to 17 atoms): 8 to 285 s each on 8 vCPUs (AMD EPYC).", "search for the saddle point, with the learned potential OrbMol-v2, 2 runs (32 atoms): 930 to 1,450 s each on 4 vCPUs (AMD EPYC).", "PBE0-D3(BJ) saddle search and vibrations, in the DFT code (32 atoms): 1,684 s on 16 vCPUs (Intel Xeon).", "ωB97M-V saddle search, relaxations and vibrations, in the DFT code (29 atoms): 359 s on one H100."]}